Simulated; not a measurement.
{"formula": "Sc11Nb3O24", "space_group": "P1", "property": "point defect", "of": {"defect": "N on O's site", "site": ["O", "1a", 0.4438, 0.8414, 0.7572]}, "method": {"name": "r²SCAN supercell at one k-point, searched from several starting structures in PBEsol, relaxed in VASP, given its energies by single points in our DFT code, corrected for its size, and set against HSE06's band edges", "program": "VASP 6.6.1 for the supercells' structures, with our DFT code for their energies, our DFT code for the band edges and the permittivity, and pydefect 0.10.1 for the correction", "known_error": "Twenty-four acceptors' levels were 0.26 eV from measured ones on average, and mostly too deep; formation energies were 0.5 eV off for Schottky and Frenkel pairs, nearly all in halides, and a like calculation of neutral oxygen vacancies was 0.8 eV off. All those tests but the oxygen vacancies' had VASP's energies for the supercells, and not our DFT code's. The cells weren't relaxed again in our DFT code, which would usually change the energies only slightly. A capture's relaxation and emission peak are more sensitive to that."}, "notes": ["Charges from +3 to −1 were calculated, in a supercell of 228 atoms whose images lie 9.3 Å apart. There, at one mean-value k-point, away from Γ, VASP relaxed 18 defect structures with PBEsol, and then, with r²SCAN, the best at each charge that the defect held. A relaxation stops, often at its first step in the second functional, once it is predicted to gain under 4 meV more in the first or 8 meV in the second, and that gain is counted. One that runs out of steps may have up to 50 meV left. The size correction (after Kumagai and Oba) uses a static permittivity of 24 to 32 by axis. Of three sites it is on the one that is lowest at a charge of −1, by 0.04 and 0.32 eV in PBEsol. Its other charges were started only there, and on another site its levels may differ. Of the 48 sites that O has, only three were calculated.", "The remaining notes are on the crystal's structure and ground state.", "In a wide-gap oxide of Ti, V, Nb, Ta, Mo or W, the gap in r²SCAN is typically 0 to 15% below the measured edge of absorption, by our tests."], "caution": "Some of these results are doubtful; see the notes after them.", "structure": {"cell": {"a": 6.071, "b": 6.115, "c": 23.563, "alpha": 92.93, "beta": 92.93, "gamma": 99.26}, "sites": [["Sc", "1a", 0, 0, 0], ["Sc", "1a", 0.0055, 0.8263, 0.1546], ["Sc", "1a", 0.0232, 0.6618, 0.3032], ["Sc", "1a", 0.0427, 0.3941, 0.5692], ["Sc", "1a", 0.0479, 0.1536, 0.8674], ["Sc", "1a", 0.2276, 0.7498, 0.687], ["Sc", "1a", 0.234, 0.5146, 0.9823], ["Sc", "1a", 0.2733, 0.8998, 0.5533], ["Sc", "1a", 0.2733, 0.4138, 0.1175], ["Sc", "1a", 0.3013, 0.6387, 0.8267], ["Sc", "1a", 0.477, 0.0064, 0.9364], ["Sc", "1a", 0.4869, 0.7766, 0.2312], ["Sc", "1a", 0.5118, 0.5088, 0.4986], ["Sc", "1a", 0.5145, 0.1569, 0.8043], ["Sc", "1a", 0.5517, 0.6571, 0.3664], ["Sc", "1a", 0.7315, 0.2608, 0.1857], ["Sc", "1a", 0.7381, 0.0229, 0.4815], ["Sc", "1a", 0.7719, 0.4114, 0.0548], ["Sc", "1a", 0.8048, 0.1451, 0.326], ["Sc", "1a", 0.8108, 0.91, 0.6149], ["Sc", "1a", 0.9805, 0.5099, 0.4354], ["Sc", "1a", 0.9827, 0.2716, 0.7312], ["Nb", "1a", 0.2561, 0.2452, 0.2491], ["Nb", "1a", 0.2724, 0.0849, 0.404], ["Nb", "1a", 0.5113, 0.3189, 0.6517], ["Nb", "1a", 0.5437, 0.8928, 0.0755], ["Nb", "1a", 0.7535, 0.7491, 0.7492], ["Nb", "1a", 0.7675, 0.5817, 0.9041], ["O", "1a", 0.0245, 0.6197, 0.7584], ["O", "1a", 0.0499, 0.5076, 0.8791], ["O", "1a", 0.0536, 0.7042, 0.608], ["O", "1a", 0.0845, 0.3039, 0.0453], ["O", "1a", 0.1282, 0.1694, 0.172], ["O", "1a", 0.1532, 0.1177, 0.3217], ["O", "1a", 0.1628, 0.7614, 0.3865], ["O", "1a", 0.1593, 0.8335, 0.2342], ["O", "1a", 0.1938, 0.6028, 0.5061], ["O", "1a", 0.2252, 0.2024, 0.946], ["O", "1a", 0.2327, 0.407, 0.6796], ["O", "1a", 0.2357, 0.3003, 0.7982], ["O", "1a", 0.2945, 0.865, 0.0103], ["O", "1a", 0.2966, 0.9541, 0.8564], ["O", "1a", 0.3054, 0.7625, 0.1238], ["O", "1a", 0.3386, 0.536, 0.2941], ["O", "1a", 0.3734, 0.4078, 0.4135], ["O", "1a", 0.388, 0.0683, 0.4811], ["O", "1a", 0.4028, 0.0089, 0.6422], ["O", "1a", 0.4027, 0.3687, 0.5769], ["O", "1a", 0.4438, 0.8414, 0.7572], ["O", "1a", 0.4663, 0.6496, 0.9218], ["O", "1a", 0.4731, 0.4564, 0.1962], ["O", "1a", 0.4883, 0.555, 0.0481], ["O", "1a", 0.5304, 0.1952, 0.1043], ["O", "1a", 0.5327, 0.1291, 0.2585], ["O", "1a", 0.5559, 0.0115, 0.3788], ["O", "1a", 0.5919, 0.8156, 0.5481], ["O", "1a", 0.6299, 0.6677, 0.6707], ["O", "1a", 0.6456, 0.3273, 0.7331], ["O", "1a", 0.6525, 0.6142, 0.822], ["O", "1a", 0.6539, 0.2591, 0.8876], ["O", "1a", 0.6823, 0.0989, 0.0081], ["O", "1a", 0.6976, 0.9175, 0.1693], ["O", "1a", 0.7291, 0.71, 0.446], ["O", "1a", 0.7413, 0.8057, 0.296], ["O", "1a", 0.791, 0.3635, 0.505], ["O", "1a", 0.8019, 0.4606, 0.3561], ["O", "1a", 0.8102, 0.2613, 0.632], ["O", "1a", 0.8316, 0.0376, 0.7946], ["O", "1a", 0.852, 0.8461, 0.0719], ["O", "1a", 0.8632, 0.9067, 0.9145], ["O", "1a", 0.8897, 0.568, 0.9808], ["O", "1a", 0.9134, 0.488, 0.1365], ["O", "1a", 0.9455, 0.3479, 0.2563], ["O", "1a", 0.9725, 0.1528, 0.421], ["O", "1a", 0.9734, 0.9499, 0.6994], ["O", "1a", 0.998, 0.0534, 0.5482]], "relaxed_in": "r²SCAN", "starting_structure": "a calculated one from the Materials Project"}, "values": {"host_band_gap_eV": 4.52, "stable_charges": null, "transition_levels": [{"charges": "+3/+2", "above_valence_band_eV": null, "below_conduction_band_eV": null}, {"charges": "+2/+1", "above_valence_band_eV": null, "below_conduction_band_eV": null}, {"charges": "+1/-1", "above_valence_band_eV": null, "below_conduction_band_eV": null}], "formation_energy_with_fermi_level_at_valence_band_top_eV": {"+3": null, "+2": null, "+1": null, "0": 3.03, "-1": 4.32}, "formation_energy_with_fermi_level_in_mid_gap_eV": 2.05, "growth_for_these_energies": {"favours_the_defect": "most", "chemical_potentials_from_elements_at_0_K_eV": {"N": -1.03, "O": -3.55}, "in_equilibrium_with": ["the phases into which the crystal would decompose, in its place", "N₂ gas at 1000 K and 1 bar", "solid Sc₂O₃ from the Materials Project", "solid ScNbO₄ from the Materials Project", "solid NbN from the Materials Project"]}, "unpaired_electrons": {"+3": null, "+2": null, "+1": 0, "-1": 0}, "capture_of_a_carrier": {"charge_before": 0, "captures": "electron", "zero_phonon_line_eV": 3.23, "relaxation_energy_eV": 1.25, "mean_phonon_energy_meV": 64, "huang_rhys_factor": null, "classical_barrier_to_nonradiative_capture_eV": null, "emission_peak_if_radiative_eV": 1.99, "emission_width_at_300_K_eV": 0.73}}, "ground_state": {"method": "r²SCAN", "program": "our DFT code", "energy_above_hull_meV_per_atom": 12, "magnetic_order": "none"}, "notes_on_the_results": {"notes": ["Aligned by the mean electrostatic potential, HSE06's valence-band top lies 0.66 eV below r²SCAN's, and its conduction-band bottom 0.42 eV above r²SCAN's, whose gap is 3.45 eV with the supercell's settings. Unless it is said below, a deep level stays put while those edges move, so its depth changes by that edge's shift.", "The formation energies and levels are from single points in our DFT code with r²SCAN, at the same k-point, on the structures that VASP relaxed: the perfect cell's and the defect's at charges of +3, +2, +1, 0 and −1. The elements' energies are our DFT code's too, as the chemical potentials are. The structures, the spins, the orbitals that decide which states count and the relaxation that follows a capture are VASP's. So are r²SCAN's own gap and band edges above, and the energy by which the perfect crystal traps a carrier, which therefore compares only roughly with the energies here.", "At a charge of −1, it has 1 Nb at 1.91 Å and 3 Sc at 2.07 to 2.22 Å, where O had 3 Sc at 2.05 to 2.23 Å and 1 Nb at 2.06 Å. At a charge of +2, with one unpaired electron and 58% of the atoms' spin on one N, it has 1 O at 1.36 Å and 2 Sc at 2.23 to 2.34 Å, where O had 3 Sc at 2.05 to 2.23 Å and 1 Nb at 2.06 Å (of which 1 Sc is now 2.29 Å away and 1 Nb is now 2.50 Å away), and lies 0.5 Å off the site, and one O atom has moved 0.8 Å towards the defect's site. At a charge of +3, it has 1 O at 1.26 Å and 2 Sc at 2.18 to 2.21 Å, where O had 3 Sc at 2.05 to 2.23 Å and 1 Nb at 2.06 Å (of which 1 Sc is now 3.40 Å away and 1 Nb is now 2.96 Å away), and lies 1.2 Å off the site, and one O atom has moved 1.0 Å towards the defect's site.", "These energies put the crystal 12 meV per atom above its competing phases of other formulas, which is within the functional's error, so it is taken as level with them, which narrows the chemical potentials' range or fixes them.", "At a charge of 0 the defect can capture an electron from the conduction-band bottom, which frees 3.23 eV. The atoms then move, by 2.4 amu^½ Å in mass-weighted distance, and give 1.25 eV to phonons, so the emission peaks at 1.99 eV. Of that relaxation, 0.17 eV is the correction for the cell's size, mostly for the ions' polarisation beyond it. The motion and its forces are only those within the cell. By the forces that set off that motion, the phonons' mean energy is 64 meV. That makes the band 0.67 eV wide at half its height in the cold, and 0.73 eV at 300 K. The classical barrier to capture and the Huang–Rhys factor are too sensitive to the small forces that were left on the initial structure to be given. Any error in HSE06's gap passes into these energies. This capture is at the level (0/−1), 1.29 eV above the valence-band top and 3.23 eV below the conduction-band bottom. That isn't among the levels above, since the state at a charge of 0 misses being stable by 0.37 eV where it comes nearest. In that state, with one unpaired electron and 61% of the atoms' spin on one N, it has 1 Nb at 2.06 Å and 3 Sc at 2.11 to 2.36 Å, where O had 3 Sc at 2.05 to 2.23 Å and 1 Nb at 2.06 Å. Stiff modes rule the phonons' mean energy, so a Huang–Rhys factor made from it would be a lower bound. The electron is taken from its band's edge, though by this method it first traps itself in this crystal, by 0.71 eV, which would lower the zero-phonon line by as much. In our tests in GaN, this method's emission peaks were 0.15 to 0.9 eV too low.", "The closed shell at a charge of +1 came out unstable beside a stable open one, from whose structure it wasn't started. So a lower form or spin of it may have been missed, and its energy and levels aren't settled.", "These numbers aren't settled, and are only for information. With the Fermi level at the valence-band top, the formation energy came out at 1.16 eV at a charge of +1.", "N₂ and O₂ are taken as no richer than at 1000 K and 1 bar, and all else is at 0 K. With the Fermi level near enough to the valence-band top, or less than 0.21 eV below the conduction-band bottom, its energy is below zero, so it would form until it had pushed the Fermi level back.", "By this method, the last hole at a charge of +3 is bound hardly more deeply, if at all, than one that traps itself in the perfect crystal, which gains 0.74 eV with its self-interaction avoided. So it may belong or pass to the host, and that charge may not be stable. Its structure at a charge of +1 isn't described here, and may differ by bonds that are broken or made. Only the nearest neighbours are listed, so longer bonds may be left out. In such a compound of Nb, HSE06's gap may be too wide as well as too narrow, and the levels' depths err with it. The edges' error also passes into the formation energies of charged states, and of those with a shallow or localised carrier.", "Another form of this crystal is 4 meV per atom lower, so this one may be unstable to a distortion that this supercell can't hold.", "With two or more holes, this defect may have a lower structure than the search found, since the atoms around it can then bond or move in more ways than were tried. So the values that this is likeliest to change aren't given, and the others are for the structures that were found."]}, "run_times": {"this_property": ["Our DFT code, r²SCAN single point (76 atoms, 16 k-points): 23 s on 16 vCPUs (AMD EPYC).", "Our DFT code, HSE06 single point with band energies (76 atoms, 9 k-points, bands at 4 k-points): 12 min on 32 vCPUs (AMD EPYC).", "Our DFT code, r²SCAN single point with band energies (76 atoms, 30 k-points, bands at 4 k-points): 50 s on 16 vCPUs (AMD EPYC).", "Our DFT code, r²SCAN DFPT Γ-point phonons, permittivity and Born charges with their ground state (76 atoms, 16 k-points, further k-points of its own for the field's response): 90 min on 16 vCPUs (AMD EPYC).", "pydefect, finite-size charge corrections, 21 runs: 3 to 6 s each on 4 vCPUs, summing to 73 s.", "Our DFT code, r²SCAN single point, 4 runs (228 atoms, 1 k-point): from 6.1 min to 8.3 min (charged cell) on 4 vCPUs (Intel Xeon), summing to 28 min.", "Our DFT code, r²SCAN single point, 2 runs (228 atoms, 1 k-point, spin-polarised): 84 s and 3.0 min (charged cell) on 16 vCPUs (Intel Xeon).", "Its runs, timed or not, include those on the perfect crystal, and any on an element, but not those behind its hull of competing phases."]}}